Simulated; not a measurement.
{"formula": "BaRhAs", "space_group": "P2_13", "property": "plasma frequency and Fermi velocity", "method": {"name": "r²SCAN+rVV10", "program": "The DFT code and BoltzTraP2 26.3.1", "known_error": "In our tests on 28 metals, its plasma frequencies missed the measured ones by 13% in the median and were mostly too high, most of all in the magnets Fe and FeSn, at 1.7 and 2.6 times the measured."}, "notes": ["BoltzTraP2 interpolated the bands from 48 irreducible k-points. The sums over the Fermi surface are at 300 K, without spin–orbit coupling. The plasma frequency is Drude's, unscreened. All electrons are taken to have one mean free path λ, which isn't calculated. Correlations that make electrons heavier are left out."], "values": {"plasma_frequency_eV": 2.25, "rms_fermi_velocity_1e5_m_per_s": 4.32, "resistivity_times_mean_free_path_1e-16_ohm_m2": 42.6}, "structure": {"cell": {"a": 6.658}, "sites": [["Ba", "4a", 0.1151, 0.1151, 0.1151], ["Rh", "4a", 0.8437, 0.8437, 0.8437], ["As", "4a", 0.4078, 0.4078, 0.4078]], "relaxed_in": "r²SCAN+rVV10", "starting_structure": "a calculated one, made by putting other elements into a structure from the Materials Project or the Crystallography Open Database and relaxing it with the learned potential PET-OMat"}, "ground_state": {"method": "r²SCAN+rVV10", "program": "dft", "energy_above_hull_meV_per_atom": 0, "magnetic_order": "none"}, "notes_on_the_results": {"notes": ["On their own k-mesh, these sums have 0.25 states per eV and atom at the Fermi level."]}, "run_times": {"this_property": ["r²SCAN+rVV10 single point with band energies, 3 runs (12 atoms, 250 k-points): from 10 s (bands at 48 k-points) to 54 s (bands at 320 k-points) on 16 vCPUs (AMD EPYC), summing to 75 s.", "BoltzTraP2, band interpolation and Boltzmann transport, 2 runs (12 atoms, 8 bands): 2 s (22 irreducible k-points) and 2 s (48 irreducible k-points) on 4 vCPUs (AMD EPYC).", "Together these used 20 vCPU-minutes."]}}